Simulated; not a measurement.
{"formula": "Fr2MoCl6", "space_group": "Fm-3m", "property": "effective masses", "method": {"name": "r²SCAN+U+rVV10 without spin–orbit coupling or phonons, as the bare bands' conductivity masses, averaged over each edge's carriers at 300 K", "program": "The DFT code and BoltzTraP2 26.3.1"}, "notes": ["The distance to the next band is the least at one k-point, among the states within 0.1 eV of the edge.", "The masses are averaged over magnetic domains.", "A density-of-states mass is that of one band with both spins which would hold as many carriers.", "Spin–orbit coupling on its heavy atoms can change the masses markedly.", "The moments are held in their order, which a real crystal may have lost at 300 K. Another order, even of nearly the same energy, can halve or double a heavy mass.", "These masses can depend strongly on the U, and with the same U two codes differed by a quarter in one of our tests. Real carriers in such a crystal may hop as small polarons, which are left out.", "The remaining notes are on the crystal's structure and ground state.", "Nearly all the compounds of Fr from which the hull is built are copies of like elements' compounds, so a missing competing phase is likelier than usual.", "r²SCAN+U+rVV10 can choose the wrong magnetic order, or give one to a crystal that really has none."], "caution": "Some of these results are doubtful; see the notes after them.", "structure": {"cell": {"a": 10.351}, "sites": [["Fr", "8c", 0.25, 0.25, 0.25], ["Mo", "4a", 0, 0, 0], ["Cl", "24e", 0.2323, 0, 0]], "relaxed_in": "r²SCAN+U+rVV10 (U = 2.7 eV on Mo)", "starting_structure": "a guess, made by putting other elements into another crystal's structure, with its cell estimated from like compounds, by learned potentials and a fit to DFT's volumes"}, "values": {"electron_mass_mₑ": 11, "electron_density_of_states_mass_mₑ": 5.1, "effective_density_of_conduction_states_at_300_K_per_cm3": 2.9e+20, "conduction_bottom_at": "L", "distance_to_the_next_conduction_band_of_its_spin_eV": 2.17, "distance_to_the_conduction_bottom_of_the_other_spin_eV": 1.19, "hole_mass_mₑ": 4.9, "hole_density_of_states_mass_mₑ": 5.4, "effective_density_of_valence_states_at_300_K_per_cm3": 3.1e+20, "valence_top_at": "X", "distance_to_the_next_valence_band_of_its_spin_eV": 0.03, "distance_to_the_valence_top_of_the_other_spin_eV": 0.67}, "ground_state": {"method": "r²SCAN+U+rVV10", "program": "dft", "energy_above_hull_meV_per_atom": 0, "magnetic_order": "ferromagnetic", "kind_of_order_is_decided_in_this_method": false}, "notes_on_the_results": {"notes": ["The remaining notes are on the crystal's structure and ground state.", "The magnetic order is undecided, since the lowest states are too close to rank with confidence. The spins lie 7.3 Å or more apart and hardly couple, so they would be paramagnetic at all but the lowest temperatures.", "The gap depends on the order: in r²SCAN+U+rVV10 and on the same k-points, another state, with opposed spins and no net moment, has a gap that is 0.11 eV wider.", "The gap in r²SCAN+U+rVV10 may be too narrow, but a U on Mo or W can also open a gap in a crystal that is really a metal."], "on_the_method": {"known_error": "We have no test on magnets or on bands as narrow as its electrons' and holes', whose masses depend strongly on the functional and the U, and whose real carriers often hop as small polarons."}}, "run_times": {"this_property": ["r²SCAN+U+rVV10 single point with band energies, 5 runs (9 atoms, 6×6×6 k-mesh, spin-polarised): from 30 s (bands at 60 k-points) to 70 s (bands at 320 k-points) on 16 vCPUs (Intel Xeon), summing to 4.3 min.", "BoltzTraP2, band interpolation and Boltzmann transport (9 atoms, 3 bands, 243 irreducible k-points): 5 s on 4 vCPUs (AMD EPYC).", "Together these used 70 vCPU-minutes."]}}